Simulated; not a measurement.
{"formula": "TiVMn", "space_group": "Amm2", "property": "magnetocrystalline anisotropy and orbital moments", "method": {"name": "r²SCAN with spin–orbit coupling, in the projected form, by second variation, summed by tetrahedra, without the spins' canting", "program": "dft", "known_error": "On 20 ferromagnetic metals in our tests, given their measured structures and orders, it had the measured easy direction for 16 and the anisotropy constant within a factor of two for 10, but another order can reverse its sign. r²SCAN has no unique form for spins that can tilt. On 60 random magnets with small cells, in the DFT code but with smearing, older PAW data and coarser k-meshes, the spin–orbit part in its multicollinear form, which we trust less, differed from the projected form's by a median of 21%, and had the other sign for 6."}, "notes": ["The anisotropy is for 0 K, and includes the dipolar energy. We haven't tested the orbital moments against measurements.", "The remaining notes are on the crystal's structure and ground state.", "r²SCAN can give a metal moments that are too large, or that the real one lacks, and can choose the wrong order."], "caution": "Some of these results are doubtful; see the notes after them.", "structure": {"cell": {"a": 7.734, "b": 5.031, "c": 8.764}, "sites": [["Ti", "4c", 0.1935, 0, 0], ["Ti", "4c", 0.3193, 0, 0.3332], ["V", "4c", 0.2596, 0, 0.6654], ["V", "4d", 0, 0.2424, 0.2533], ["Mn", "2a", 0, 0, 0.4979], ["Mn", "2b", 0.5, 0, 0.8401], ["Mn", "4e", 0.5, 0.2409, 0.0812]], "relaxed_in": "r²SCAN", "starting_structure": "a calculated one from the Alexandria database"}, "values": {"anisotropy_constant_MJ_per_m3": 0.0081, "anisotropy_energy_meV_per_magnetic_atom": 0.0014, "hard_axis": "a", "direction_is_clear_of_the_k_point_error": false, "spin_magnetisation_T": 0.18, "orbital_moments_μB": {"spins along b": {"Ti1": -0.008, "Ti2": -0.009, "V1": -0.015, "Mn1": 0.007, "Mn2": 0.007, "Mn3": 0.003}, "spins along c": {"Ti1": -0.009, "Ti2": -0.01, "V1": -0.015, "Mn1": 0.004, "Mn2": 0.003, "Mn3": 0.005}}}, "ground_state": {"method": "r²SCAN", "program": "dft", "energy_above_hull_meV_per_atom": 59, "magnetic_order": "ferrimagnetic"}, "notes_on_the_results": {"notes": ["In the calculated order, spins are opposed in all of the Mn3–V1 pairs at 2.39 Å and in all of the Mn2–V1 pairs at 2.41 Å. An element's sites are numbered as they come in the structure. The real crystal's pattern can be another.", "Spin–orbit coupling is added to the collinear state by second variation. In r²SCAN the spin moments within atomic spheres are Ti1 −0.56, Ti2 −0.70, V1 −1.16, V2 −0.07, Mn1 2.31, Mn2 2.31, Mn3 2.24 μB. The magnetic atoms are taken to be those of V1, Mn1, Mn2 and Mn3.", "The easiest direction comes out as b. Spins along c cost 0.0014 meV per magnetic atom more, and along a, the hardest, 0.0641. The barrier between the first two is K = 0.0081 MJ/m³, to within about 0.0121 from the k-points and how they are summed. K is too near its error, so which direction is easier isn't settled.", "In meV per magnetic atom, the energy along c less that along b is made of +0.0007 from spin–orbit coupling in second variation with smearing, −0.0006 from removing the smearing and +0.0013 from the dipolar fields between the atoms (without a sample's shape). Half the change in each element's spin–orbit energy is Ti +0.0000, V −0.0056, Mn +0.0063. That splits what two elements cause together equally between them, and would add up to the first part if second order were exact. The shares leave out what removing the smearing adds, so they are at best a rough guide to which element causes the anisotropy.", "Orbital moments are means over a site's atoms, projected on orthogonalised (Löwdin) atomic orbitals, in second variation, and positive where parallel to the atom's spin.", "The anisotropy field 2|K|/M would be 0.115 T and the hardness 0.57, but no field, magnetic hardness or energy product is given as a value, since K's sign isn't settled.", "The elements' parts nearly cancel, so second variation may be far off a self-consistent result.", "The dipolar part is summed over the spin density of the run without spin–orbit coupling. It leaves out each atom's field on itself, taking an atom to be all the points that lie nearest to it. With touching spheres as the atoms, it would be +0.0019 meV per magnetic atom, in place of +0.0013.", "In its projected form, r²SCAN sees the spin density only along the direction that is being tested, so a tilt of the spins away from that direction has no exchange field. Symmetry lets the spins cant when they lie along some of these directions. The projected form leaves out the energy of that canting, which can exceed the whole anisotropy, and reverse its sign.", "The finest k-mesh has 2,048 points. The directions' energies are summed on it by tetrahedra, which have no smearing but converge more slowly with the k-mesh. The density, the spin and orbital moments and the elements' shares have a Gaussian smearing of 0.1 eV. The PAW data and the cutoff, of 528 eV, are the defaults of the DFT code.", "The remaining notes are on the crystal's structure and ground state.", "Another structure of this formula, one from Alexandria in space group Imma, lies 46 meV per atom below the crystal."]}, "run_times": {"this_property": ["r²SCAN single point (12 atoms, 256 k-points, spin-polarised): 27 s on 8 vCPUs (Intel Xeon).", "NumPy and SciPy, dipolar sum over the spin density: 3 s on 8 vCPUs (Intel Xeon).", "r²SCAN single point with force-theorem magnetic anisotropy, continued from the converged state (12 atoms, 256 k-points, 2,048-point k-mesh for the non-self-consistent bands, spin-polarised): 4.0 min on 8 vCPUs (Intel Xeon).", "Together these used 36 vCPU-minutes."]}}